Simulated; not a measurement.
{"formula": "C16H20N8O8Zn", "space_group": "P-1", "property": "Bader charges", "method": {"name": "r²SCAN+rVV10, with Bader's analysis of the density", "program": "our DFT code", "known_error": "In our tests on over 100 crystals, our DFT code's and VASP's mean charges of an element differed by 0.01 e in the median, and by about 0.3 e at most, in perchlorates, where our DFT code's match a calculation with all the electrons."}, "notes": ["Sites are numbered by element in the order of the structure's list, and are given only where an element's atoms differ by 0.05 e or more.", "A Bader charge is not an oxidation state: in a salt it's usually smaller, and in an alloy it also counts how the atoms share the space.", "Our own script averages the atoms' charges, and gives any maximum of the density on a bond between two like atoms of a non-metal or metalloid to those atoms.", "The remaining notes are on the crystal's structure and ground state.", "In a crystal of molecules, the gap in r²SCAN+rVV10 was typically 35 to 45% narrower than by G₀W₀ in our tests."], "structure": {"cell": {"a": 7.596, "b": 7.894, "c": 9.64, "alpha": 94.2, "beta": 106.75, "gamma": 114.35}, "sites": [["Zn", "1a", 0, 0, 0], ["C", "2i", 0.0263, 0.2975, 0.282], ["C", "2i", 0.0254, 0.1162, 0.5754], ["C", "2i", 0.1507, 0.0689, 0.5051], ["C", "2i", 0.1817, 0.4699, 0.3684], ["C", "2i", 0.29, 0.3528, 0.2163], ["C", "2i", 0.365, 0.6654, 0.9675], ["C", "2i", 0.4022, 0.3232, 0.1279], ["C", "2i", 0.4495, 0.1809, 0.9524], ["O", "2i", 0.0589, 0.2573, 0.6655], ["O", "2i", 0.1249, 0.8369, 0.1318], ["O", "2i", 0.3369, 0.1543, 0.5166], ["O", "2i", 0.4827, 0.9246, 0.6702], ["N", "2i", 0.0956, 0.2247, 0.1883], ["N", "2i", 0.3048, 0.1755, 0.0122], ["N", "2i", 0.3476, 0.5025, 0.3252], ["N", "2i", 0.398, 0.5768, 0.8568], ["H", "2i", 0.0614, 0.7966, 0.207], ["H", "2i", 0.129, 0.7755, 0.7178], ["H", "2i", 0.1885, 0.5711, 0.4536], ["H", "2i", 0.216, 0.6148, 0.9792], ["H", "2i", 0.2713, 0.9187, 0.1901], ["H", "2i", 0.2864, 0.4564, 0.777], ["H", "2i", 0.4141, 0.0745, 0.8584], ["H", "2i", 0.4373, 1.0076, 0.6164], ["H", "2i", 0.4507, 0.1139, 0.3904], ["H", "2i", 0.4871, 0.6236, 0.371]], "relaxed_in": "r²SCAN+rVV10", "starting_structure": "a measured one from the Crystallography Open Database"}, "values": {"mean_charges_e": {"Zn": 1.36, "C": 0.7, "O": -1.26, "N": -1.32, "H": 0.4}, "charges_of_unlike_sites_e": {"C1": 0.46, "C2": 0.9, "C3": 0.84, "C4": 0.38, "C5": 1.09, "C6": 0.38, "C7": 1.11, "C8": 0.45, "N1": -1.28, "N2": -1.29, "N3": -1.36, "N4": -1.35, "H1": 0.63, "H2": 0.1, "H3": 0.13, "H4": 0.14, "H5": 0.62, "H6": 0.54, "H7": 0.1, "H8": 0.61, "H9": 0.62, "H10": 0.54}, "mean_basin_volumes_Å3": {"Zn": 9.4, "C": 8.9, "O": 18.2, "N": 14.1, "H": 3.8}}, "ground_state": {"method": "r²SCAN+rVV10", "program": "our DFT code", "energy_above_hull_meV_per_atom": 180, "magnetic_order": "none"}, "run_times": {"this_property": ["Our DFT code, r²SCAN+rVV10 single point with Bader charges (53 atoms, 90 k-points): 28 s on 16 vCPUs (AMD EPYC)."]}}